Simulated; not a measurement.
{"formula": "ZrTi2NiPd3As4", "space_group": "Pm", "property": "plasma frequency and Fermi velocity", "method": {"name": "r²SCAN", "program": "The DFT code and BoltzTraP2 26.3.1", "known_error": "In our tests on 28 metals, its plasma frequencies missed the measured ones by 13% in the median and were mostly too high, most of all in the magnets Fe and FeSn, at 1.7 and 2.6 times the measured."}, "notes": ["BoltzTraP2 interpolated the bands from 819 irreducible k-points. The sums over the Fermi surface are at 300 K, without spin–orbit coupling. The plasma frequency is Drude's, unscreened. All electrons are taken to have one mean free path λ, which isn't calculated. Correlations that make electrons heavier are left out."], "caution": "Some of these results are doubtful; see the notes after them.", "values": {"plasma_frequency_eV": 0.86, "rms_fermi_velocity_1e5_m_per_s": 1.72, "resistivity_times_mean_free_path_1e-16_ohm_m2": 124, "lowest_plasma_frequency_eV": 0.67, "highest_plasma_frequency_eV": 0.95, "resistivity_times_mean_free_path_along_best_axis_1e-16_ohm_m2": 91.4, "resistivity_times_mean_free_path_along_worst_axis_1e-16_ohm_m2": 219}, "structure": {"cell": {"a": 6.429, "b": 3.81, "c": 7.467, "beta": 90.87}, "sites": [["Zr", "1a", 0, 0, 0], ["Ti", "1a", 0.4985, 0, 0.8565], ["Ti", "1b", 0.0781, 0.5, 0.3715], ["Ni", "1a", 0.3943, 0, 0.2382], ["Pd", "1a", 0.9132, 0, 0.6211], ["Pd", "1b", 0.1907, 0.5, 0.7448], ["Pd", "1b", 0.6784, 0.5, 0.1242], ["As", "1a", 0.3221, 0, 0.5431], ["As", "1a", 0.7847, 0, 0.315], ["As", "1b", 0.2932, 0.5, 0.0729], ["As", "1b", 0.7589, 0.5, 0.795]], "relaxed_in": "r²SCAN", "starting_structure": "a calculated one from the Open Quantum Materials Database"}, "ground_state": {"method": "r²SCAN", "program": "dft", "energy_above_hull_meV_per_atom": 35, "magnetic_order": "none"}, "notes_on_the_results": {"notes": ["The plasma frequency is 0.95 eV along b, 0.94 along [101] and 0.67 at 7° from [10−1], with a root mean square of 0.86. On their own k-mesh, these sums have 0.16 states per eV and atom at the Fermi level.", "The resistivity times λ is 91.4 × 10⁻¹⁶ Ω m² along b, 115 at 3° from [101] and 219 at 5° from [10−1], with a harmonic mean of 124.", "In this method it has few carriers, whose number rests on a slight overlap of the bands, so these figures are only rough."]}, "run_times": {"this_property": ["r²SCAN single point with band energies, 5 runs (11 atoms, 240 k-points): from 31 s (bands at 110 k-points) to 70 s (bands at 310 k-points) on 16 vCPUs, summing to 4.1 min.", "BoltzTraP2, band interpolation and Boltzmann transport, 3 runs (11 atoms, 5 bands): from 3 s (110 irreducible k-points) to 5 s (819 irreducible k-points) on 4 vCPUs (AMD EPYC), summing to 11 s.", "Together these used 67 vCPU-minutes."]}}